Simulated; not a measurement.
{"material": "amorphous SiO₂/largely crystalline HfO₂ with an oxide layer of 50% Ag and 50% Sr, at 10.9×10¹⁴ cations/cm²", "family": "thinner and thicker dipole layers between amorphous silica and largely crystalline hafnia", "design": {"dopant": "Ag", "codopant": "Sr", "share": 50, "cations": 12}, "added_cations_1e14_per_cm2": {"Ag": 5.44, "Sr": 5.44}, "method": "Learned potentials made this structure. NEP89 quenched the two films, and PET-MAD relaxed them, and then, with every mass set to 25 u, melted the middle of the stack at 5000 K, held it at 3200 K for 4.5 ps, cooled it to 1400 K in 9 ps and then to 100 K, and relaxed it. r²SCAN at 500 eV (PAW, Γ point, dipole correction) then relaxed it for up to 12 steps, towards 0.12 eV/Å. Atoms tagged 0 stayed where the potentials put them, and those tagged 2 moved as one body. The undoped stacks' and crystalline oxides' values were calculated beforehand in the DFT code, with the same PAW files. A threshold shift is the vacuum step of a blank, which is the same stack with a layer of HfO₂, less this stack's. The blank's layer has as many cations as this one. What HSE06 adds to the blank is taken from a blank with eight. No cell was tested for whether bonds still join the silica to the hafnia.", "check_against_measurements": "At this dose the method failed its check. With La, Al and Y, mean shifts from the blank were 0.37 V off, where predicting no shift gives 0.29, though the three came out in the measured order. From the stack with no layer, which wasn't the check's zero, they were 0.20 V off. The measured values were interpolated or scaled from other doses, and the other elements and quantities are unchecked at this one. No measured shift was compared for Ag. Measured with Sr alone, in other stacks: the most negative of five caps of unknown dose (Kirsch et al., Applied Physics Letters, 2008), whose shifts were 0.25 to 0.6 V in size (Sivasubramani et al., VLSI Symposium 2007).", "limits": "There is no silicon channel, gate metal or fixed charge, and the layer was put at the interface by hand. The potentials have no explicit long-range electrostatics. PET-MAD's energies favour large dipoles more than r²SCAN's do, so it probably exaggerates differences between layers. The slab's free faces can set its gap. The melt's height is fixed by an assumed volume for each oxide, which the added thickness mostly repeats.", "note": "This is one small glass. Its step scatters from glass to glass by 0.6 to 1.2 V, depending on the layer, so only the mean of many is a prediction. A state's shares are as the DFT code divides it among the atoms, and another division would give other shares.", "zero_of_the_shifts": "The blank only adds HfO₂ to HfO₂, which should shift nothing, yet its vacuum step lies 0.41 ± 0.05 V from that of the stack with no layer, for an unknown cause. So the zero of these shifts is unsure by about that much, and those from the blank were mostly more negative than the measured ones.", "threshold_shift_of_all_cells_V": {"mean": -1.502, "standard_error": 0.084, "cells": 121, "mean_from_the_stack_with_no_layer": -1.075}, "r2SCAN": {"vacuum_step_hafnia_less_silica_eV": 0.802, "slab_gap_eV": 0.628, "highest_filled_state_shares": {"O": 0.95, "Si": 0.0, "Hf": 0.05, "Sr": 0.0, "Ag": 0.0}, "lowest_empty_state_shares": {"O": 0.38, "Si": 0.02, "Hf": 0.0, "Sr": 0.01, "Ag": 0.59}, "threshold_shift_V": -1.945, "largest_force_left_eV_per_angstrom": 0.625, "dopants": {"Ag": {"effective_coordination_number": 2.61, "oxygen_bond_angstrom": 2.293, "share_of_its_oxygens_on_Si": 0.4, "share_of_its_oxygens_on_Hf": 0.73}, "Sr": {"effective_coordination_number": 5.65, "oxygen_bond_angstrom": 2.542, "share_of_its_oxygens_on_Si": 0.48, "share_of_its_oxygens_on_Hf": 0.66}}, "Si_O_Si_bridges": 42, "oxygens_on_one_Si": 12, "O_O_bonds": 0}, "structure_from_the_learned_potentials": {"cell_angstrom": [10.5, 10.5, 30.0], "elements": "O O O O O O Si O Si Si Si O O O O O Si Si Si O O O O O O Si Si Si O O O Si O O O O Si O O O O Si O O O O Si Si O O Si Si O O Si O O O O O Si Si Si Si O O O Si O O O Si O O Hf O O Hf O Hf O O O Hf O Hf O O O O Hf O Hf Hf Hf Hf O O O O O O Hf O O O Hf O Hf O O O O Hf O O Hf Hf O O O Hf O O Hf O Hf O O O Hf Hf O O O Hf Hf O O O O Hf O O Sr O Ag O O O O O Ag Sr O Sr Sr Ag Ag O Ag Ag Sr Sr O", "tags": "101110011011010001010010011000100001011110010000100011110011111001010101211122122221221112212111211211222111121122221212211221122111221221112221111111111111111111111", "positions_angstrom": [[8.038, 2.726, 9.832], [5.072, 6.774, 6.519], [5.083, 6.576, 10.09], [8.253, 4.346, 11.886], [9.141, 8.492, 9.793], [7.881, 7.636, 6.182], [1.552, 8.604, 6.524], [1.372, 5.964, 13.216], [4.004, 5.4, 9.884], [4.148, 9.952, 6.357], [7.966, 9.272, 10.58], [3.674, 7.136, 13.233], [2.979, 3.093, 6.426], [3.826, 2.023, 12.306], [3.766, 5.393, 8.249], [9.77, 1.144, 8.613], [4.413, 2.364, 6.658], [3.896, 7.526, 17.58], [8.202, 1.289, 9.017], [4.572, 3.981, 10.5], [1.189, 4.68, 8.008], [5.832, 3.13, 6.35], [8.486, 8.16, 13.998], [2.469, 7.542, 7.389], [9.342, 5.638, 5.46], [0.159, 8.32, 10.377], [3.768, 0.371, 11.959], [9.357, 4.074, 5.907], [6.7, 7.83, 8.373], [0.802, 9.751, 7.388], [0.796, 6.937, 9.823], [0.252, 5.694, 8.869], [4.373, 0.968, 5.809], [9.897, 6.681, 7.868], [2.63, 5.498, 5.926], [7.418, 5.526, 9.706], [3.447, 0.871, 8.811], [5.096, 10.247, 12.612], [0.806, 9.756, 9.93], [5.977, 3.287, 12.747], [2.42, 7.711, 16.911], [7.42, 2.819, 6.629], [1.883, 1.278, 8.627], [2.814, 5.8, 10.898], [0.444, 3.66, 5.819], [4.423, 2.023, 8.246], [1.805, 4.212, 6.551], [0.62, 0.262, 8.627], [6.92, 8.055, 10.883], [3.784, 10.035, 7.949], [9.432, 7.019, 6.328], [6.34, 7.835, 6.796], [2.458, 10.289, 12.669], [9.872, 4.71, 9.82], [6.593, 6.925, 9.724], [0.012, 8.253, 12.008], [8.34, 2.939, 5.221], [7.462, 1.465, 7.563], [4.972, 7.152, 16.416], [3.763, 0.446, 10.323], [4.489, 3.459, 12.055], [8.366, 4.287, 10.257], [2.833, 5.944, 12.564], [3.541, 6.37, 6.974], [8.438, 3.956, 7.305], [7.482, 0.052, 9.732], [2.795, 9.296, 5.651], [7.177, 4.399, 13.149], [5.598, 9.187, 6.231], [8.446, 9.851, 12.001], [0.24, 7.899, 5.785], [9.44, 9.018, 13.009], [7.894, 3.047, 22.76], [4.011, 4.745, 21.058], [0.475, 7.42, 17.899], [9.338, 3.069, 18.787], [7.894, 10.048, 22.761], [4.055, 1.293, 23.258], [9.004, 4.864, 21.055], [1.39, 6.542, 24.353], [7.938, 1.295, 24.718], [10.422, 6.544, 22.959], [10.421, 3.044, 22.961], [3.537, 1.854, 17.373], [2.685, 4.793, 24.729], [1.39, 3.042, 24.353], [3.776, 3.153, 18.859], [4.408, 8.849, 18.4], [6.543, 3.168, 19.763], [7.937, 4.794, 24.716], [6.645, 3.042, 24.348], [1.404, 2.841, 17.374], [9.308, 4.793, 23.245], [2.791, 3.004, 20.686], [5.308, 4.624, 19.116], [6.248, 9.708, 18.237], [0.244, 1.292, 24.774], [1.179, 2.16, 19.868], [1.531, 7.642, 19.615], [5.498, 1.292, 24.779], [5.953, 4.392, 17.272], [3.773, 1.373, 21.137], [1.391, 10.042, 24.354], [0.243, 4.794, 24.775], [2.644, 6.546, 22.772], [3.736, 2.657, 15.603], [0.541, 4.142, 18.617], [5.292, 0.867, 17.232], [0.445, 1.077, 18.261], [10.42, 10.042, 22.962], [9.294, 8.268, 21.206], [10.271, 10.006, 19.29], [5.168, 10.042, 22.966], [6.644, 6.541, 24.347], [2.685, 1.296, 24.73], [5.497, 8.291, 24.779], [2.866, 6.526, 20.567], [9.308, 1.293, 23.246], [9.087, 1.338, 21.168], [2.643, 3.047, 22.77], [7.895, 6.546, 22.76], [8.176, 6.75, 20.439], [7.692, 0.746, 14.933], [2.685, 8.295, 24.727], [4.057, 8.292, 23.256], [7.479, 0.582, 19.044], [8.906, 9.84, 15.741], [5.497, 4.792, 24.778], [7.937, 8.294, 24.715], [9.199, 6.75, 18.742], [8.604, 10.005, 20.402], [8.272, 3.067, 20.571], [0.243, 8.291, 24.775], [5.168, 3.042, 22.966], [7.199, 8.628, 19.739], [6.645, 10.041, 24.348], [9.308, 8.292, 23.245], [6.469, 6.004, 19.864], [7.859, 3.95, 14.551], [3.844, 8.112, 21.184], [5.169, 6.542, 22.964], [4.055, 4.792, 23.257], [2.643, 10.048, 22.771], [10.296, 8.432, 16.336], [5.495, 1.311, 14.434], [3.851, 6.256, 18.694], [1.038, 1.419, 12.982], [7.338, 9.049, 16.751], [1.563, 4.81, 20.162], [2.238, 0.368, 17.809], [3.651, 4.523, 12.952], [10.256, 9.96, 14.017], [9.302, 2.17, 14.213], [2.548, 9.881, 20.269], [0.572, 5.554, 17.274], [1.797, 8.369, 14.477], [5.942, 8.085, 13.344], [8.715, 6.102, 14.992], [7.105, 6.697, 17.431], [9.65, 0.87, 16.765], [1.381, 2.914, 15.17], [0.246, 4.127, 13.098], [7.47, 2.377, 17.253], [4.712, 5.048, 15.298], [6.428, 5.778, 13.384]]}, "structure_after_r2SCAN": {"cell_angstrom": [10.5, 10.5, 30.0], "elements": "O O O O O O Si O Si Si Si O O O O O Si Si Si O O O O O O Si Si Si O O O Si O O O O Si O O O O Si O O O O Si Si O O Si Si O O Si O O O O O Si Si Si Si O O O Si O O O Si O O Hf O O Hf O Hf O O O Hf O Hf O O O O Hf O Hf Hf Hf Hf O O O O O O Hf O O O Hf O Hf O O O O Hf O O Hf Hf O O O Hf O O Hf O Hf O O O Hf Hf O O O Hf Hf O O O O Hf O O Sr O Ag O O O O O Ag Sr O Sr Sr Ag Ag O Ag Ag Sr Sr O", "tags": "101110011011010001010010011000100001011110010000100011110011111001010101211122122221221112212111211211222111121122221212211221122111221221112221111111111111111111111", "positions_angstrom": [[8.029, 2.727, 9.825], [5.072, 6.774, 6.519], [5.073, 6.581, 10.085], [8.276, 4.545, 11.745], [9.182, 8.481, 9.779], [7.881, 7.636, 6.182], [1.552, 8.604, 6.524], [1.486, 5.728, 13.24], [4.044, 5.362, 9.868], [4.148, 9.952, 6.357], [7.976, 9.23, 10.553], [3.682, 7.114, 13.075], [2.979, 3.093, 6.426], [4.064, 1.996, 12.228], [3.766, 5.393, 8.249], [9.77, 1.144, 8.613], [4.413, 2.364, 6.658], [4.298, 7.734, 17.167], [8.202, 1.289, 9.017], [4.718, 3.981, 10.456], [1.189, 4.68, 8.008], [5.832, 3.13, 6.35], [8.739, 8.213, 14.058], [2.469, 7.542, 7.389], [9.342, 5.638, 5.46], [0.198, 8.322, 10.365], [3.896, 0.354, 11.917], [9.357, 4.074, 5.907], [6.7, 7.83, 8.373], [0.802, 9.751, 7.388], [0.818, 6.923, 9.823], [0.252, 5.694, 8.869], [4.373, 0.968, 5.809], [9.897, 6.681, 7.868], [2.63, 5.498, 5.926], [7.377, 5.502, 9.544], [3.447, 0.871, 8.811], [5.154, 10.105, 12.564], [0.838, 9.761, 9.918], [6.192, 3.261, 12.656], [2.755, 7.97, 16.704], [7.42, 2.819, 6.629], [1.883, 1.278, 8.627], [2.82, 5.656, 10.868], [0.444, 3.66, 5.819], [4.423, 2.023, 8.246], [1.805, 4.212, 6.551], [0.62, 0.262, 8.627], [6.971, 7.987, 10.881], [3.784, 10.035, 7.949], [9.432, 7.019, 6.328], [6.34, 7.835, 6.796], [2.541, 10.439, 12.651], [9.864, 4.688, 9.752], [6.583, 6.913, 9.703], [0.102, 8.287, 11.997], [8.34, 2.939, 5.221], [7.462, 1.465, 7.563], [5.142, 7.516, 15.795], [3.807, 0.418, 10.296], [4.692, 3.446, 12.009], [8.346, 4.314, 10.151], [2.913, 5.846, 12.519], [3.541, 6.37, 6.974], [8.438, 3.956, 7.305], [7.504, 0.029, 9.718], [2.795, 9.296, 5.651], [7.395, 4.337, 13.11], [5.598, 9.187, 6.231], [8.453, 9.814, 11.964], [0.24, 7.899, 5.785], [9.535, 9.087, 12.968], [8.66, 3.08, 22.292], [4.702, 4.804, 20.59], [0.912, 7.842, 17.796], [9.965, 3.032, 18.406], [8.659, 10.081, 22.292], [4.821, 1.326, 22.789], [9.681, 4.889, 20.481], [2.156, 6.575, 23.884], [8.704, 1.328, 24.249], [11.188, 6.577, 22.49], [11.187, 3.077, 22.492], [3.92, 1.874, 17.096], [3.451, 4.826, 24.26], [2.156, 3.075, 23.884], [4.371, 3.308, 18.39], [4.82, 8.991, 18.059], [7.183, 3.316, 19.28], [8.703, 4.828, 24.247], [7.411, 3.075, 23.879], [1.85, 3.044, 17.121], [10.073, 4.826, 22.776], [3.452, 3.016, 20.239], [5.916, 4.731, 18.743], [6.664, 9.836, 18.167], [1.01, 1.326, 24.305], [1.913, 1.976, 19.533], [2.089, 7.709, 19.398], [6.264, 1.325, 24.31], [6.607, 4.631, 16.853], [4.541, 1.418, 20.615], [2.157, 10.075, 23.885], [1.009, 4.827, 24.306], [3.41, 6.579, 22.303], [4.102, 2.674, 15.333], [0.996, 4.384, 18.309], [5.707, 0.949, 17.015], [0.825, 1.2, 17.941], [11.186, 10.075, 22.493], [9.976, 8.304, 20.729], [10.729, 9.872, 18.661], [5.934, 10.076, 22.497], [7.41, 6.574, 23.878], [3.451, 1.329, 24.261], [6.263, 8.324, 24.31], [3.532, 6.595, 20.167], [10.074, 1.326, 22.777], [9.835, 1.36, 20.67], [3.408, 3.08, 22.301], [8.661, 6.579, 22.292], [8.697, 6.823, 20.088], [7.853, 0.602, 14.882], [3.451, 8.328, 24.258], [4.823, 8.325, 22.787], [8.058, 0.687, 18.732], [9.176, 9.847, 15.735], [6.263, 4.825, 24.31], [8.703, 8.327, 24.246], [9.628, 6.978, 18.362], [9.17, 10.031, 20.076], [8.876, 3.078, 20.162], [1.009, 8.324, 24.306], [5.934, 3.075, 22.497], [7.641, 8.773, 19.632], [7.41, 10.074, 23.879], [10.074, 8.325, 22.776], [6.977, 6.174, 19.478], [8.438, 3.576, 14.12], [4.543, 8.163, 20.704], [5.935, 6.575, 22.495], [4.821, 4.825, 22.788], [3.408, 10.082, 22.302], [10.809, 8.662, 16.021], [5.738, 1.212, 14.284], [4.398, 6.366, 18.147], [1.306, 1.734, 12.65], [7.712, 8.956, 16.778], [2.227, 4.808, 19.764], [2.538, 0.436, 17.254], [3.86, 4.511, 12.908], [10.329, 10.256, 13.781], [9.461, 1.73, 13.83], [3.112, 9.98, 19.928], [1.031, 5.881, 17.068], [2.148, 8.678, 14.368], [6.087, 7.948, 13.542], [9.925, 6.335, 15.32], [7.599, 6.648, 16.931], [10.025, 1.026, 16.412], [1.873, 3.11, 14.902], [-0.003, 4.36, 13.406], [7.921, 2.468, 16.93], [4.788, 5.13, 15.336], [6.694, 5.612, 13.73]]}, "run_times": ["melt and quench of 2 cells with the learned potential PET-MAD, 64 runs (165 atoms): 2,866 to 7,043 s each on 4 vCPUs (AMD EPYC, Intel Xeon).", "r²SCAN relaxation, 124 runs (165 atoms): 115 to 1,288 s each on 16 vCPUs (AMD EPYC, Intel Xeon).", "HSE06 single point, 4 runs (165 atoms): 513 to 999 s each on 16 vCPUs (AMD EPYC, Intel Xeon)."]}